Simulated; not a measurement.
{"material": "amorphous SiO₂/largely crystalline HfO₂ with an oxide layer of 50% Ga and 50% Sc, at 3.6×10¹⁴ cations/cm²", "family": "thinner and thicker dipole layers between amorphous silica and largely crystalline hafnia", "design": {"dopant": "Sc", "codopant": "Ga", "share": 50, "cations": 4}, "added_cations_1e14_per_cm2": {"Ga": 1.81, "Sc": 1.81}, "method": "Learned potentials made this structure. NEP89 quenched the two films, and PET-MAD relaxed them, and then, with every mass set to 25 u, melted the middle of the stack at 5000 K, held it at 3200 K for 4.5 ps, cooled it to 1400 K in 9 ps and then to 100 K, and relaxed it. r²SCAN at 500 eV (PAW, Γ point, dipole correction) then relaxed it for up to 12 steps, towards 0.12 eV/Å. Atoms tagged 0 stayed where the potentials put them, and those tagged 2 moved as one body. The undoped stacks' and crystalline oxides' values were calculated beforehand in the DFT code, with the same PAW files. A threshold shift is the vacuum step of a blank, which is the same stack with a layer of HfO₂, less this stack's. The blank's layer has as many cations as this one. What HSE06 adds to the blank is taken from a blank with eight. No cell was tested for whether bonds still join the silica to the hafnia.", "check_against_measurements": "At this dose the method failed its check. With La, Al and Y, mean shifts from the blank were 0.165 V off, where predicting no shift gives 0.166, though the three came out in the measured order. From the stack with no layer, which wasn't the check's zero, they were 0.05 V off. The measured values were interpolated or scaled from other doses, and the other elements and quantities are unchecked at this one. No measured shift was compared for Ga. Measured with Sc alone, in other stacks: −0.05 V for a whole film of its oxide, with fixed charge taken out (Adachi et al., ECS Transactions 11(4), 157, 2007).", "limits": "There is no silicon channel, gate metal or fixed charge, and the layer was put at the interface by hand. The potentials have no explicit long-range electrostatics. PET-MAD's energies favour large dipoles more than r²SCAN's do, so it probably exaggerates differences between layers. The slab's free faces can set its gap. The melt's height is fixed by an assumed volume for each oxide, which the added thickness mostly repeats.", "note": "This is one small glass. Its step scatters from glass to glass by 0.6 to 1.2 V, depending on the layer, so only the mean of many is a prediction. A state's shares are as the DFT code divides it among the atoms, and another division would give other shares.", "zero_of_the_shifts": "The blank only adds HfO₂ to HfO₂, which should shift nothing, yet its vacuum step lies 0.21 ± 0.05 V from that of the stack with no layer, for an unknown cause. So the zero of these shifts is unsure by about that much, and those from the blank were mostly more negative than the measured ones. This layer's mean shift is negative from the blank and positive from the stack with no layer, so the calculation doesn't show which way it moves a threshold.", "threshold_shift_of_all_cells_V": {"mean": -0.055, "standard_error": 0.077, "cells": 127, "mean_from_the_stack_with_no_layer": 0.153}, "r2SCAN": {"vacuum_step_hafnia_less_silica_eV": -1.264, "slab_gap_eV": 4.074, "highest_filled_state_shares": {"O": 0.96, "Si": 0.0, "Hf": 0.04, "Ga": 0.0, "Sc": 0.0}, "lowest_empty_state_shares": {"O": 0.33, "Si": 0.01, "Hf": 0.32, "Ga": 0.01, "Sc": 0.34}, "threshold_shift_V": 0.751, "largest_force_left_eV_per_angstrom": 0.083, "dopants": {"Ga": {"effective_coordination_number": 3.89, "oxygen_bond_angstrom": 1.877, "share_of_its_oxygens_on_Si": 0.5, "share_of_its_oxygens_on_Hf": 0.62}, "Sc": {"effective_coordination_number": 4.9, "oxygen_bond_angstrom": 2.102, "share_of_its_oxygens_on_Si": 0.7, "share_of_its_oxygens_on_Hf": 0.6}}, "Si_O_Si_bridges": 39, "oxygens_on_one_Si": 18, "O_O_bonds": 0}, "structure_from_the_learned_potentials": {"cell_angstrom": [10.5, 10.5, 28.0], "elements": "O O O Si O O Si O O Si Si Si O O Si Si O Si O Si O Si Si Si O O Si O Si O O O Si Si O O Si O O Si O O Si O O O O O O O O O O Si O Si Si O O Si O O O O O O O O Si O O O O Hf Hf O O O O O O O O Hf Hf O O Hf O O O Hf O O O O Hf Hf O O O O Hf O Hf O O O Hf O Hf Hf O O O O O Hf Hf Hf O O O Hf Hf O O Hf O Hf O O O Hf O Hf O O O O Hf O Hf O O Ga O O O Sc Ga O O Sc", "tags": "0110111100111100010000100000110111010111101111010000110011100111100010102121122122212112121111111122221112222122121112211221221112222211211222111111111111", "positions_angstrom": [[9.99, 1.163, 5.567], [6.526, 1.565, 10.874], [4.771, 9.992, 12.8], [6.334, 0.602, 7.357], [9.988, 8.454, 9.603], [7.457, 8.138, 15.737], [7.838, 6.451, 11.929], [10.2, 9.907, 12.047], [8.33, 4.993, 8.059], [7.31, 4.896, 9.324], [0.001, 1.635, 9.424], [3.678, 7.636, 9.486], [7.94, 9.822, 10.98], [0.826, 2.747, 10.276], [10.016, 8.405, 7.948], [2.273, 7.023, 7.177], [2.165, 5.665, 6.279], [9.053, 8.113, 15.609], [5.89, 4.426, 8.643], [10.462, 2.546, 6.356], [2.137, 4.033, 8.348], [7.879, 7.685, 6.134], [5.484, 6.209, 14.015], [8.198, 4.75, 6.443], [9.816, 9.944, 7.447], [5.176, 10.099, 6.805], [4.969, 8.501, 7.027], [7.59, 0.715, 6.338], [6.933, 3.015, 11.554], [7.336, 6.15, 10.385], [8.616, 7.689, 7.571], [5.753, 4.044, 11.98], [10.007, 5.679, 13.876], [9.365, 8.968, 11.028], [2.608, 6.528, 8.702], [7.785, 3.716, 10.346], [9.007, 10.452, 6.122], [9.435, 6.628, 15.094], [3.121, 3.934, 10.819], [7.574, 0.613, 10.091], [0.852, 0.253, 9.521], [3.49, 7.952, 6.582], [5.615, 0.174, 14.008], [8.845, 7.695, 11.869], [8.994, 1.378, 9.912], [7.757, 2.577, 12.925], [8.546, 9.016, 5.37], [8.826, 5.428, 12.758], [6.987, 0.029, 8.722], [0.841, 7.789, 7.226], [8.214, 6.169, 5.6], [1.482, 3.083, 5.995], [4.158, 6.824, 10.782], [3.167, 10.154, 12.937], [6.249, 7.796, 6.289], [5.566, 3.624, 7.244], [2.336, 3.114, 9.709], [4.159, 4.915, 18.056], [3.015, 1.585, 9.429], [2.477, 4.132, 6.763], [10.492, 2.224, 7.939], [6.516, 6.712, 12.869], [2.55, 0.191, 11.582], [2.899, 9.116, 9.621], [4.036, 5.693, 13.37], [5.664, 2.043, 7.557], [4.088, 3.887, 6.616], [4.992, 8.235, 8.616], [2.402, 0.138, 9.98], [6.736, 4.058, 6.196], [0.971, 6.267, 13.484], [9.41, 3.754, 6.013], [3.525, 0.364, 20.616], [8.629, 10.16, 18.011], [2.112, 5.62, 21.101], [5.34, 3.034, 16.271], [1.907, 0.327, 16.509], [8.733, 2.122, 22.581], [8.735, 9.118, 22.582], [4.797, 7.339, 14.988], [0.997, 0.371, 20.816], [6.248, 3.872, 20.816], [0.675, 9.121, 22.628], [0.046, 2.817, 15.716], [10.029, 0.37, 22.208], [10.273, 4.194, 14.462], [2.202, 2.937, 16.12], [2.113, 9.12, 21.101], [4.852, 10.135, 15.393], [8.734, 5.622, 22.583], [6.897, 10.43, 17.044], [8.743, 3.154, 18.234], [10.41, 1.212, 14.52], [7.399, 9.24, 19.13], [9.628, 8.495, 17.176], [1.248, 8.143, 15.705], [2.469, 6.8, 14.654], [5.708, 8.583, 16.466], [8.776, 7.365, 20.624], [3.483, 9.118, 22.574], [8.777, 0.366, 20.625], [0.675, 2.121, 22.629], [5.689, 0.309, 18.697], [8.458, 2.847, 16.22], [2.15, 4.144, 17.795], [6.249, 0.373, 20.816], [3.524, 3.868, 20.618], [0.996, 3.87, 20.813], [4.777, 7.37, 22.203], [1.997, 6.028, 18.854], [7.365, 9.121, 21.109], [2.111, 2.121, 21.101], [7.384, 1.775, 18.923], [5.923, 2.121, 22.629], [10.035, 1.154, 17.917], [7.449, 4.62, 18.243], [4.262, 1.153, 17.726], [4.776, 0.369, 22.201], [10.029, 3.87, 22.207], [3.794, 1.58, 15.866], [4.965, 8.982, 18.443], [0.998, 7.37, 20.815], [6.25, 7.372, 20.818], [5.892, 4.786, 17.064], [4.777, 3.87, 22.202], [5.923, 5.62, 22.63], [2.424, 8.841, 13.593], [1.145, 10.019, 14.869], [5.825, 6.779, 17.508], [7.363, 2.122, 21.108], [3.482, 2.118, 22.572], [3.484, 5.622, 22.573], [0.676, 5.619, 22.628], [10.029, 7.37, 22.207], [7.178, 10.488, 13.95], [1.281, 7.662, 17.655], [3.526, 7.366, 20.616], [6.261, 5.09, 14.971], [3.211, 7.781, 17.206], [8.774, 3.869, 20.625], [7.364, 5.621, 21.11], [5.923, 9.123, 22.629], [4.167, 6.964, 18.65], [2.002, 5.656, 16.208], [0.087, 3.869, 17.59], [4.249, 5.121, 11.525], [2.71, 0.739, 14.099], [2.015, 2.273, 18.899], [5.234, 1.759, 14.181], [6.782, 3.007, 14.677], [1.374, 0.644, 18.289], [1.486, 9.291, 18.825], [9.618, 9.335, 14.69], [8.967, 0.382, 13.279]]}, "structure_after_r2SCAN": {"cell_angstrom": [10.5, 10.5, 28.0], "elements": "O O O Si O O Si O O Si Si Si O O Si Si O Si O Si O Si Si Si O O Si O Si O O O Si Si O O Si O O Si O O Si O O O O O O O O O O Si O Si Si O O Si O O O O O O O O Si O O O O Hf Hf O O O O O O O O Hf Hf O O Hf O O O Hf O O O O Hf Hf O O O O Hf O Hf O O O Hf O Hf Hf O O O O O Hf Hf Hf O O O Hf Hf O O Hf O Hf O O O Hf O Hf O O O O Hf O Hf O O Ga O O O Sc Ga O O Sc", "tags": "0110111100111100010000100000110111010111101111010000110011100111100010102121122122212112121111111122221112222122121112211221221112222211211222111111111111", "positions_angstrom": [[9.99, 1.163, 5.567], [6.501, 1.572, 10.784], [4.694, 9.911, 12.579], [6.334, 0.602, 7.357], [9.991, 8.434, 9.608], [7.296, 8.004, 15.498], [7.766, 6.47, 11.848], [10.285, 9.822, 12.112], [8.33, 4.993, 8.059], [7.31, 4.896, 9.324], [0.011, 1.631, 9.412], [3.681, 7.616, 9.464], [8.048, 9.918, 11.025], [0.88, 2.698, 10.268], [10.016, 8.405, 7.948], [2.273, 7.023, 7.177], [2.165, 5.665, 6.279], [8.891, 8.039, 15.402], [5.89, 4.426, 8.643], [10.462, 2.546, 6.356], [2.137, 4.033, 8.348], [7.879, 7.685, 6.134], [5.375, 6.184, 13.853], [8.198, 4.75, 6.443], [9.816, 9.944, 7.447], [5.176, 10.099, 6.805], [4.969, 8.501, 7.027], [7.59, 0.715, 6.338], [6.946, 2.987, 11.499], [7.28, 6.184, 10.31], [8.616, 7.689, 7.571], [5.788, 4.007, 11.994], [9.935, 5.62, 13.683], [9.429, 8.949, 11.051], [2.608, 6.528, 8.702], [7.804, 3.728, 10.332], [9.007, 10.452, 6.122], [9.339, 6.571, 14.888], [3.248, 3.771, 10.736], [7.597, 0.636, 10.061], [0.803, 0.216, 9.452], [3.49, 7.952, 6.582], [5.487, 0.116, 13.804], [8.775, 7.714, 11.849], [8.998, 1.429, 9.9], [7.762, 2.456, 12.83], [8.546, 9.016, 5.37], [8.733, 5.382, 12.586], [6.987, 0.029, 8.722], [0.841, 7.789, 7.226], [8.214, 6.169, 5.6], [1.482, 3.083, 5.995], [4.175, 6.769, 10.732], [3.095, 10.091, 12.729], [6.249, 7.796, 6.289], [5.566, 3.624, 7.244], [2.368, 3.042, 9.64], [3.941, 4.863, 17.794], [2.982, 1.525, 9.222], [2.477, 4.132, 6.763], [10.492, 2.224, 7.939], [6.43, 6.722, 12.752], [2.519, 0.231, 11.407], [2.859, 9.07, 9.534], [3.954, 5.593, 13.229], [5.664, 2.043, 7.557], [4.088, 3.887, 6.616], [4.992, 8.235, 8.616], [2.375, 0.103, 9.826], [6.736, 4.058, 6.196], [0.88, 6.214, 13.25], [9.41, 3.754, 6.013], [3.24, 0.223, 20.27], [8.414, 10.089, 17.781], [1.828, 5.48, 20.755], [5.148, 3.003, 16.0], [1.649, 0.263, 16.153], [8.448, 1.981, 22.234], [8.45, 8.977, 22.236], [4.64, 7.331, 14.749], [0.712, 0.23, 20.47], [5.964, 3.731, 20.47], [0.391, 8.981, 22.282], [-0.12, 2.729, 15.482], [9.744, 0.229, 21.862], [10.18, 4.137, 14.256], [2.02, 2.896, 15.866], [1.829, 8.98, 20.755], [4.682, 10.087, 15.161], [8.449, 5.481, 22.237], [6.708, 10.372, 16.763], [8.543, 3.104, 17.979], [10.239, 1.186, 14.254], [7.149, 9.078, 18.787], [9.445, 8.373, 16.974], [1.033, 8.099, 15.384], [2.348, 6.773, 14.464], [5.57, 8.529, 16.21], [8.492, 7.224, 20.277], [3.198, 8.978, 22.228], [8.492, 0.225, 20.279], [0.39, 1.981, 22.283], [5.446, 0.254, 18.364], [8.238, 2.844, 15.966], [1.946, 4.038, 17.569], [5.964, 0.232, 20.469], [3.239, 3.727, 20.272], [0.711, 3.73, 20.467], [4.492, 7.23, 21.857], [1.731, 5.909, 18.558], [7.08, 8.981, 20.762], [1.827, 1.981, 20.754], [7.161, 1.678, 18.608], [5.638, 1.98, 22.283], [9.812, 1.084, 17.62], [7.238, 4.578, 18.069], [4.024, 1.124, 17.427], [4.491, 0.229, 21.855], [9.744, 3.729, 21.861], [3.603, 1.546, 15.558], [4.714, 8.937, 18.119], [0.714, 7.229, 20.469], [5.965, 7.231, 20.472], [5.696, 4.728, 16.867], [4.492, 3.73, 21.856], [5.639, 5.48, 22.284], [2.343, 8.767, 13.326], [0.927, 9.937, 14.48], [5.61, 6.718, 17.242], [7.079, 1.981, 20.762], [3.197, 1.978, 22.225], [3.199, 5.481, 22.226], [0.392, 5.479, 22.281], [9.744, 7.229, 21.861], [7.037, 10.382, 13.804], [1.021, 7.512, 17.306], [3.241, 7.226, 20.27], [6.138, 5.087, 14.824], [2.978, 7.674, 16.854], [8.489, 3.728, 20.279], [7.079, 5.481, 20.764], [5.638, 8.982, 22.283], [3.93, 6.924, 18.327], [1.747, 5.615, 15.968], [-0.118, 3.796, 17.358], [4.259, 5.048, 11.43], [2.591, 0.684, 13.852], [1.766, 2.13, 18.588], [5.121, 1.702, 13.926], [6.61, 3.006, 14.486], [1.167, 0.5, 17.932], [1.289, 9.148, 18.492], [9.399, 9.331, 14.57], [8.766, 0.384, 13.1]]}, "run_times": ["melt and quench of 2 cells with the learned potential PET-MAD, 64 runs (154 atoms): 1,962 to 5,348 s each on 4 vCPUs (AMD EPYC, Intel Xeon).", "r²SCAN relaxation, 128 runs (154 atoms): 89 to 797 s each on 16 vCPUs (AMD EPYC, Intel Xeon).", "HSE06 single point, 4 runs (154 atoms): 390 to 873 s each on 16 vCPUs (AMD EPYC, Intel Xeon)."]}